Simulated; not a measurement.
{"formula": "CsCr(CO3)2", "space_group": "R-3", "property": "magnetocrystalline anisotropy and orbital moments", "method": {"name": "r²SCAN with spin–orbit coupling, in the projected form, by second variation", "program": "dft", "known_error": "On insulators with first-row d³ or high-spin d⁵ ions in our tests, it missed the measured anisotropy by up to 0.35 meV per magnetic atom. On eight of those in the DFT code, second variation missed by up to 0.13 meV, which was half of that crystal's measured value, and gave the wrong sign for one with a tiny anisotropy. r²SCAN has no unique form for spins that can tilt. On 60 random magnets with small cells, in the DFT code but with older PAW data and coarser k-meshes, the spin–orbit part in its multicollinear form, which we trust less, differed from the projected form's by a median of 21%, and had the other sign for 6. In the projected form, second variation came within 10% of self-consistent runs for 56 of the 58 of those that had both."}, "notes": ["These values belong to the calculated collinear order, which may well not be the real one, and another order would have others.", "The anisotropy is for 0 K, and includes the dipolar energy. We haven't tested the orbital moments against measurements.", "The remaining notes are on the crystal's structure and ground state.", "In our tests on oxides, the gap in r²SCAN with a U missed measured ones by 0.5 eV on average, and was about as often too wide as too narrow.", "r²SCAN+U can choose the wrong magnetic order, or give one to a crystal that really has none."], "caution": "Some of these results are doubtful; see the notes after them.", "structure": {"cell": {"a": 4.803, "c": 20.67}, "sites": [["Cs", "3a", 0, 0, 0], ["Cr", "3b", 0, 0, 0.5], ["C", "6c", 0, 0, 0.2193], ["O", "18f", 0.0442, 0.4286, 0.8882]], "relaxed_in": "r²SCAN+U (U = 1 eV on Cr)", "starting_structure": "a calculated one, made by putting other elements into a structure from the Materials Project or the Crystallography Open Database and relaxing it with the learned potential PET-OMat"}, "values": {"anisotropy_constant_MJ_per_m3": 0.0033, "anisotropy_energy_meV_per_magnetic_atom": 0.0029, "easy_axis": "c", "direction_is_clear_of_the_known_error": false, "spin_magnetisation_T": 0.25, "orbital_moments_μB": {"spins along c": {"Cr": -0.025}, "spins along a": {"Cr": -0.025}}}, "ground_state": {"method": "r²SCAN+U", "program": "dft", "energy_above_hull_meV_per_atom": 0, "magnetic_order": "ferromagnetic", "kind_of_order_is_decided_in_this_method": false}, "notes_on_the_results": {"notes": ["Spin–orbit coupling is added to the collinear state by second variation. In r²SCAN the spin moments within atomic spheres are Cr 2.44 μB. This calculation leaves out the U, so its moments and gap differ from the ground state's. Without spin–orbit coupling, and on a rough k-mesh, the gap is about 3.0 eV.", "The easy axis comes out as c. Spins at right angles to it, along a, cost 0.0029 meV per magnetic atom more, so K = 0.0033 MJ/m³. K is less than semilocal functionals usually miss by in an insulator, so which direction is easier isn't settled.", "In meV per magnetic atom, the energy along a less that along c is made of +0.0168 from spin–orbit coupling in second variation and −0.0140 from the dipolar fields between the atoms (without a sample's shape). Half the change in each element's spin–orbit energy is Cs −0.0017, Cr +0.0183, C −0.0001, O +0.0005. That splits what two elements cause together equally between them, and would add up to the first part if second order were exact.", "Orbital moments are means over a site's atoms, projected on orthogonalised (Löwdin) atomic orbitals, in second variation, and positive where parallel to the atom's spin.", "The anisotropy field 2|K|/M would be 0.0329 T and the hardness 0.25, but no field, magnetic hardness or energy product is given as a value, since K's sign isn't settled.", "The dipolar part is summed over the spin density of the run without spin–orbit coupling. It leaves out each atom's field on itself, taking an atom to be all the points that lie nearest to it. With touching spheres as the atoms, it would be −0.0130 meV per magnetic atom, in place of −0.0140.", "In its projected form, r²SCAN sees the spin density only along the direction that is being tested, so a tilt of the spins away from that direction has no exchange field.", "The finest k-mesh has 648 points, with a smearing of 0.05 eV. The directions are compared by their free energies at that smearing. The PAW data and the cutoff, of 594 eV, are the defaults of the DFT code.", "The remaining notes are on the crystal's structure and ground state.", "The magnetic order is undecided, since the lowest states are too close to rank with confidence."]}, "run_times": {"this_property": ["r²SCAN single point (10 atoms, 81 k-points, spin-polarised): 10 s on 4 vCPUs (Intel Xeon).", "NumPy and SciPy, dipolar sum over the spin density: 6 s on 4 vCPUs (Intel Xeon).", "r²SCAN single point with force-theorem magnetic anisotropy, continued from the converged state, 2 runs (10 atoms, 81 k-points, spin-polarised): 26 s and 75 s (648-point k-mesh for the non-self-consistent bands) on 4 vCPUs (Intel Xeon).", "Together these used 7.8 vCPU-minutes."]}}